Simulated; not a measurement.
{"formula": "NaB3H8", "space_group": "Pmn2_1", "property": "Raman spectrum", "method": {"name": "harmonic modes at Γ, from force constants by displacements in r²SCAN+rVV10, and Born charges and Raman tensors by perturbation theory in r²SCAN, with Placzek's formula for a powder's areas at 532 nm and 300 K, off resonance", "program": "The DFT code, with our own scripts for the modes, their symmetries and their areas", "known_error": "In our tests on 40 insulators, half of 110 measured Raman lines were met within 1.4%, and nine in ten within 7%; the line of largest area was the one that is measured strongest in 8 of 10 crystals (whose spectra we took from memory), and no efficiency was set against a measured one."}, "notes": ["Strongest means of largest area. Widths aren't calculated, and a narrow line may stand taller.", "Only a few kinds of bond are examined in naming a mode's motion, so it may also stretch others.", "Stability away from Γ wasn't calculated.", "The remaining notes are on the crystal's structure and ground state.", "The gap in r²SCAN+rVV10 is typically 20 to 30% too narrow, by our tests."], "caution": "Some of these results are doubtful; see the notes after them.", "structure": {"cell": {"a": 7.587, "b": 5.768, "c": 4.394}, "sites": [["Na", "2a", 0, 0.0698, 0], ["B", "2a", 0, 0.496, 0.3828], ["B", "4b", 0.117, 0.7478, 0.5036], ["H", "2a", 0, 0.3206, 0.5338], ["H", "2a", 0, 0.4669, 0.1116], ["H", "4b", 0.1747, 0.7689, 0.7575], ["H", "4b", 0.1806, 0.5525, 0.4315], ["H", "4b", 0.1845, 0.8719, 0.3156]], "relaxed_in": "r²SCAN+rVV10", "starting_structure": "a measured one from the Crystallography Open Database"}, "values": {"lines_allowed_by_symmetry": 69, "strongest_line_cm-1": 2505, "strongest_line_percent_of_area": 26, "strongest_line_efficiency_1e-9_per_cm_per_sr": 240, "total_efficiency_1e-9_per_cm_per_sr": 950, "lines": [{"frequency_cm-1": 65, "symmetry": "B1", "area_percent_of_strongest": 3, "kinetic_energy_and_motion": "Na 51%, B 34%, H 15%"}, {"frequency_cm-1": 87, "symmetry": "B2", "area_percent_of_strongest": 1, "kinetic_energy_and_motion": "Na 62%, B 30%"}, {"frequency_cm-1": 94, "symmetry": "A2", "area_percent_of_strongest": 2, "kinetic_energy_and_motion": "Na 50%, B 33%, H 17%"}, {"frequency_cm-1": 103, "symmetry": "A1", "area_percent_of_strongest": 2, "kinetic_energy_and_motion": "Na 79%, B 15%"}, {"frequency_cm-1": 131, "symmetry": "A1", "area_percent_of_strongest": "<1", "kinetic_energy_and_motion": "Na 63%, B 29%"}, {"frequency_cm-1": 138, "symmetry": "A2", "area_percent_of_strongest": "<1", "kinetic_energy_and_motion": "Na 41%, B 36%, H 23%"}, {"frequency_cm-1": 145, "symmetry": "B2", "area_percent_of_strongest": 1, "kinetic_energy_and_motion": "B 49%, Na 36%; shifts B₃H₈ groups"}, {"frequency_cm-1": 167, "symmetry": "B2", "area_percent_of_strongest": "<1", "kinetic_energy_and_motion": "Na 62%, B 31%"}, {"frequency_cm-1": 169, "symmetry": "A1", "area_percent_of_strongest": "<1", "kinetic_energy_and_motion": "B 48%, H 34%, Na 18%"}, {"frequency_cm-1": 180, "symmetry": "B1", "area_percent_of_strongest": "<1", "kinetic_energy_and_motion": "B 58%, H 40%; turns B₃H₈ groups"}, {"frequency_cm-1": 193, "symmetry": "A2", "area_percent_of_strongest": 1, "kinetic_energy_and_motion": "B 68%, H 31%; shifts B₃H₈ groups"}, {"frequency_cm-1": 199, "symmetry": "B2", "area_percent_of_strongest": "<1", "kinetic_energy_and_motion": "B 55%, H 43%; turns B₃H₈ groups"}, {"frequency_cm-1": 225, "symmetry": "A2", "area_percent_of_strongest": 4, "kinetic_energy_and_motion": "B 57%, H 35%; turns B₃H₈ groups"}, {"frequency_cm-1": 226, "symmetry": "A1", "area_percent_of_strongest": 7, "kinetic_energy_and_motion": "B 69%, H 28%"}, {"frequency_cm-1": 234, "symmetry": "B1", "area_percent_of_strongest": 1, "kinetic_energy_and_motion": "B 58%, H 32%; turns B₃H₈ groups"}, {"frequency_cm-1": 313, "symmetry": "A2", "area_percent_of_strongest": 2, "kinetic_energy_and_motion": "H 86%; bends B₃H₈ groups"}, {"frequency_cm-1": 365, "symmetry": "B1", "area_percent_of_strongest": "<1", "kinetic_energy_and_motion": "H 96%; bends B₃H₈ groups"}, {"frequency_cm-1": 395, "symmetry": "A1", "area_percent_of_strongest": 5, "kinetic_energy_and_motion": "H 90%; bends B₃H₈ groups"}, {"frequency_cm-1": 434, "symmetry": "B2", "area_percent_of_strongest": "<1", "kinetic_energy_and_motion": "H 92%; bends B₃H₈ groups"}, {"frequency_cm-1": 587, "symmetry": "A1", "area_percent_of_strongest": 6, "kinetic_energy_and_motion": "B 80%, H 20%; stretches B–B"}, {"frequency_cm-1": 593, "symmetry": "B2", "area_percent_of_strongest": "<1", "kinetic_energy_and_motion": "B 78%, H 21%; stretches B–B"}, {"frequency_cm-1": 702, "symmetry": "B1", "area_percent_of_strongest": 1, "kinetic_energy_and_motion": "B 77%, H 23%; stretches B–B"}, {"frequency_cm-1": 723, "symmetry": "A2", "area_percent_of_strongest": 8, "kinetic_energy_and_motion": "B 77%, H 23%; stretches B–B"}, {"frequency_cm-1": 741, "symmetry": "A1", "area_percent_of_strongest": "<1", "kinetic_energy_and_motion": "H 95%; bends B₃H₈ groups"}, {"frequency_cm-1": 752, "symmetry": "B2", "area_percent_of_strongest": "<1", "kinetic_energy_and_motion": "H 92%; bends B₃H₈ groups"}, {"frequency_cm-1": 761, "symmetry": "A1", "area_percent_of_strongest": 10, "kinetic_energy_and_motion": "H 69%, B 31%; bends B₃H₈ groups"}, {"frequency_cm-1": 765, "symmetry": "B2", "area_percent_of_strongest": "<1", "kinetic_energy_and_motion": "H 68%, B 32%; bends B₃H₈ groups"}, {"frequency_cm-1": 820, "symmetry": "A2", "area_percent_of_strongest": "<1", "kinetic_energy_and_motion": "H 70%, B 30%; bends B₃H₈ groups"}, {"frequency_cm-1": 837, "symmetry": "B1", "area_percent_of_strongest": 1, "kinetic_energy_and_motion": "H 69%, B 31%; bends B₃H₈ groups"}, {"frequency_cm-1": 859, "symmetry": "B2", "area_percent_of_strongest": 1, "kinetic_energy_and_motion": "B 57%, H 43%"}, {"frequency_cm-1": 865, "symmetry": "A1", "area_percent_of_strongest": 24, "kinetic_energy_and_motion": "B 58%, H 42%"}, {"frequency_cm-1": 887, "symmetry": "B1", "area_percent_of_strongest": "<1", "kinetic_energy_and_motion": "H 67%, B 33%; bends B₃H₈ groups"}, {"frequency_cm-1": 893, "symmetry": "A2", "area_percent_of_strongest": "<1", "kinetic_energy_and_motion": "H 67%, B 33%; bends B₃H₈ groups"}, {"frequency_cm-1": 908, "symmetry": "A1", "area_percent_of_strongest": 3, "kinetic_energy_and_motion": "H 64%, B 36%; bends B₃H₈ groups"}, {"frequency_cm-1": 910, "symmetry": "B2", "area_percent_of_strongest": "<1", "kinetic_energy_and_motion": "H 67%, B 33%; bends B₃H₈ groups"}, {"frequency_cm-1": 979, "symmetry": "B1", "area_percent_of_strongest": 1, "kinetic_energy_and_motion": "H 94%; bends B₃H₈ groups"}, {"frequency_cm-1": 981, "symmetry": "A2", "area_percent_of_strongest": "<1", "kinetic_energy_and_motion": "H 95%; bends B₃H₈ groups"}, {"frequency_cm-1": 1023, "symmetry": "A1", "area_percent_of_strongest": 2, "kinetic_energy_and_motion": "H 95%; bends B₃H₈ groups"}, {"frequency_cm-1": 1028, "symmetry": "A2", "area_percent_of_strongest": "<1", "kinetic_energy_and_motion": "H 86%; bends B₃H₈ groups"}, {"frequency_cm-1": 1031, "symmetry": "B1", "area_percent_of_strongest": "<1", "kinetic_energy_and_motion": "H 86%; bends B₃H₈ groups"}, {"frequency_cm-1": 1044, "symmetry": "B2", "area_percent_of_strongest": 2, "kinetic_energy_and_motion": "H 94%; bends B₃H₈ groups"}, {"frequency_cm-1": 1123, "symmetry": "A2", "area_percent_of_strongest": "<1", "kinetic_energy_and_motion": "H 99%; bends B₃H₈ groups"}, {"frequency_cm-1": 1143, "symmetry": "B1", "area_percent_of_strongest": 10, "kinetic_energy_and_motion": "H 99%; bends B₃H₈ groups"}, {"frequency_cm-1": 1196, "symmetry": "A1", "area_percent_of_strongest": 2, "kinetic_energy_and_motion": "H 91%; bends B₃H₈ groups"}, {"frequency_cm-1": 1198, "symmetry": "B2", "area_percent_of_strongest": "<1", "kinetic_energy_and_motion": "H 91%; bends B₃H₈ groups"}, {"frequency_cm-1": 1209, "symmetry": "B1", "area_percent_of_strongest": "<1", "kinetic_energy_and_motion": "H 91%; bends B₃H₈ groups"}, {"frequency_cm-1": 1217, "symmetry": "A2", "area_percent_of_strongest": 6, "kinetic_energy_and_motion": "H 93%; bends B₃H₈ groups"}, {"frequency_cm-1": 1228, "symmetry": "B2", "area_percent_of_strongest": "<1", "kinetic_energy_and_motion": "H 86%; bends B₃H₈ groups"}, {"frequency_cm-1": 1231, "symmetry": "A1", "area_percent_of_strongest": 3, "kinetic_energy_and_motion": "H 87%; bends B₃H₈ groups"}, {"frequency_cm-1": 1383, "symmetry": "B1", "area_percent_of_strongest": "<1", "kinetic_energy_and_motion": "H 96%; stretches B–H antisymmetrically"}, {"frequency_cm-1": 1384, "symmetry": "A2", "area_percent_of_strongest": 3, "kinetic_energy_and_motion": "H 96%; stretches B–H antisymmetrically"}, {"frequency_cm-1": 1474, "symmetry": "A1", "area_percent_of_strongest": 3, "kinetic_energy_and_motion": "H 98%; stretches B–H"}, {"frequency_cm-1": 1478, "symmetry": "B2", "area_percent_of_strongest": "<1", "kinetic_energy_and_motion": "H 98%; stretches B–H"}, {"frequency_cm-1": 2213, "symmetry": "B1", "area_percent_of_strongest": 1, "kinetic_energy_and_motion": "H 94%; stretches B–H"}, {"frequency_cm-1": 2215, "symmetry": "A2", "area_percent_of_strongest": 13, "kinetic_energy_and_motion": "H 94%; stretches B–H"}, {"frequency_cm-1": 2215, "symmetry": "B2", "area_percent_of_strongest": 10, "kinetic_energy_and_motion": "H 94%; stretches B–H"}, {"frequency_cm-1": 2216, "symmetry": "A1", "area_percent_of_strongest": 58, "kinetic_energy_and_motion": "H 94%; stretches B–H"}, {"frequency_cm-1": 2461, "symmetry": "A1", "area_percent_of_strongest": 10, "kinetic_energy_and_motion": "H 95%; stretches B–H"}, {"frequency_cm-1": 2466, "symmetry": "B2", "area_percent_of_strongest": "<1", "kinetic_energy_and_motion": "H 95%; stretches B–H"}, {"frequency_cm-1": 2474, "symmetry": "B1", "area_percent_of_strongest": "<1", "kinetic_energy_and_motion": "H 95%; stretches B–H symmetrically"}, {"frequency_cm-1": 2493, "symmetry": "B2", "area_percent_of_strongest": 6, "kinetic_energy_and_motion": "H 94%; stretches B–H symmetrically"}, {"frequency_cm-1": 2494, "symmetry": "A2", "area_percent_of_strongest": 9, "kinetic_energy_and_motion": "H 95%; stretches B–H symmetrically"}, {"frequency_cm-1": 2505, "symmetry": "A1", "area_percent_of_strongest": 100, "kinetic_energy_and_motion": "H 95%; stretches B–H symmetrically"}, {"frequency_cm-1": 2513, "symmetry": "A2", "area_percent_of_strongest": 2, "kinetic_energy_and_motion": "H 89%; stretches B–H antisymmetrically"}, {"frequency_cm-1": 2519, "symmetry": "A1", "area_percent_of_strongest": 14, "kinetic_energy_and_motion": "H 89%; stretches B–H antisymmetrically"}, {"frequency_cm-1": 2533, "symmetry": "A1", "area_percent_of_strongest": 14, "kinetic_energy_and_motion": "H 90%; stretches B–H antisymmetrically"}, {"frequency_cm-1": 2534, "symmetry": "B2", "area_percent_of_strongest": 7, "kinetic_energy_and_motion": "H 91%; stretches B–H"}, {"frequency_cm-1": 2538, "symmetry": "B1", "area_percent_of_strongest": 17, "kinetic_energy_and_motion": "H 89%; stretches B–H antisymmetrically"}, {"frequency_cm-1": 2545, "symmetry": "B2", "area_percent_of_strongest": 3, "kinetic_energy_and_motion": "H 89%; stretches B–H antisymmetrically"}], "optical_modes_by_where_symmetry_allows_them": {"Raman": "16A2", "Raman and infrared": "19A1 + 15B1 + 19B2"}, "mean_electronic_permittivity": 2.72}, "ground_state": {"method": "r²SCAN+rVV10", "program": "dft", "energy_above_hull_meV_per_atom": 56, "magnetic_order": "none"}, "notes_on_the_results": {"notes": ["In the vibration at 2505 cm⁻¹, with the largest move of an atom taken as 0.1 Å, the first-order changes of length include −0.01 to +0.11 Å for B–H (1.20 to 1.42 Å long, and changing most at 1.21) and −0.06 to 0.00 Å for Na–H (2.28 to 2.55 Å long, and changing most at 2.51).", "For the three strongest lines, the sites with at least 15% of the kinetic energy are: H5 (52%) and H3 (32%) in the A1 line at 2505 cm⁻¹; H4 (93%) in the A1 line at 2216 cm⁻¹; B2 (33%), B1 (25%) and H5 (17%) in the A1 line at 865 cm⁻¹. An element's sites are numbered in the structure's order.", "The polar mode at 65 cm⁻¹ is so soft that a small error in the forces would move it far.", "Polar modes are given at their transverse frequencies, with only the Raman area that is scattered within about 15 cm⁻¹ of those. Their longitudinal and oblique waves scatter at other frequencies, up to 2559 cm⁻¹, and are left out of the lines, the total and the shares.", "The remaining notes are on the crystal's structure and ground state.", "Its volume ends 8% smaller than in the measured structure from which it began, which is beyond the usual error."]}, "run_times": {"this_property": ["r²SCAN+rVV10 finite-difference Γ-point phonons with their ground state (24 atoms, 48 k-points): 79 s on 16 vCPUs (AMD EPYC).", "r²SCAN DFPT permittivity and Born charges with their ground state (24 atoms, 48 k-points, further k-points of its own for the field's response): 7 s on 16 vCPUs (AMD EPYC).", "r²SCAN DFPT Raman tensors and χ⁽²⁾ with their ground state (24 atoms, 24 k-points, 60-point k-mesh for the density and further k-points of its own for the field's response): 30 s on 16 vCPUs (AMD EPYC).", "Together these used 31 vCPU-minutes."]}}